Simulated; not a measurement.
{"formula": "K3Sb", "space_group": "Fm-3m", "property": "Mössbauer parameters", "of": {"nucleus": "121Sb"}, "method": {"name": "r²SCAN+rVV10", "program": "dft", "known_error": "In our tests its isomer shifts missed 16 measured ones by 0.5 mm/s on average, and its quadrupole couplings missed 83 measured ones of various elements, three of them Sb's, by 10% in the median."}, "notes": ["The parameters are for atoms at rest. Velocities are for the γ ray of 37.13 keV.", "The isomer shift is against InSb, from the density at the nucleus by a straight line that is fitted to the measured shifts of 16 sites. In our tests that line put InSb itself at +0.47 mm/s, and not at zero. How well it ranks similar crystals hasn't been tested.", "The values leave out spin–orbit coupling.", "The remaining notes are on the crystal's structure and ground state.", "The gap in r²SCAN+rVV10 is typically 20 to 30% too narrow, by our tests.", "With spin–orbit coupling a gap in r²SCAN+rVV10 is usually too narrow, so it needn't be nearer the real one than the gap without."], "structure": {"cell": {"a": 8.382}, "sites": [["K", "4a", 0, 0, 0], ["K", "8c", 0.25, 0.25, 0.25], ["Sb", "4b", 0.5, 0.5, 0.5]], "relaxed_in": "r²SCAN+rVV10", "starting_structure": "a measured one from the Crystallography Open Database"}, "values": {"sites": {"Sb": {"isomer_shift_mm_per_s": 1.08, "quadrupole_coupling_mm_per_s": 0}}}, "ground_state": {"method": "r²SCAN+rVV10", "program": "dft", "energy_above_hull_meV_per_atom": 0, "magnetic_order": "none"}, "notes_on_the_results": {"notes": ["By Löwdin's projections, Sb's valence shell holds 1.77 s and 4.81 p electrons. These counts move charge from anions to cations, so they compare only between sites with like neighbours, and to about 0.03 electron. In a few test crystals an s electron was worth about −19 mm/s of shift, and a p electron +1."]}, "run_times": {"this_property": ["r²SCAN+rVV10 single point with electric field gradients (4 atoms, 7×7×7 k-mesh): 6 s on 4 vCPUs (AMD EPYC).", "r²SCAN+rVV10 single point (4 atoms, 7×7×7 k-mesh): 6 s on 4 vCPUs (AMD EPYC).", "Together these used 48 vCPU-seconds."]}}